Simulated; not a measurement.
{"formula": "K2LaSbTe4", "space_group": "P2/m", "property": "band gap", "method": {"name": "HSE06, without phonons or spin–orbit coupling, but for the values that name the coupling", "program": "dft", "known_error": "In our tests on 150 semiconductors to which it gave 1 to 4 eV, HSE06 missed the measured gap by 0.3 eV on average, and was up to about 1 eV too narrow in ionic ones."}, "notes": ["The change that spin–orbit coupling makes to the gap is from HSE06 made self-consistent with it.", "In our tests on 16 gaps under 4 eV, HSE06 with the coupling was 0.2 eV narrower than measured on average, and it can be 1 eV narrower in an ionic crystal.", "Coordinates of k are in the reciprocal axes of the conventional cell."], "structure": {"cell": {"a": 7.971, "b": 4.571, "c": 8.514, "beta": 108.01}, "sites": [["K", "1a", 0, 0, 0], ["K", "1e", 0.5, 0.5, 0], ["La", "1f", 0, 0.5, 0.5], ["Sb", "1g", 0.5, 0, 0.5], ["Te", "2m", 0.2501, 0, 0.7173], ["Te", "2n", 0.2731, 0.5, 0.2882]], "relaxed_in": "r²SCAN+rVV10", "starting_structure": "a calculated one from the Alexandria database"}, "values": {"band_gap_eV": 1.68, "gap_type": "indirect", "valence_top_at": "zone-boundary point k = (0, 0.5, 0)", "conduction_bottom_at": "zone-boundary point k = (0.5, 0, 0)", "least_direct_gap_eV": 1.88, "least_direct_gap_at": "zone-boundary point k = (0.5, 0, 0)", "band_gap_with_spin_orbit_eV": 1.55, "least_direct_gap_with_spin_orbit_eV": 1.67}, "ground_state": {"method": "r²SCAN+rVV10", "program": "dft", "energy_above_hull_meV_per_atom": 17, "band_gap_eV": 1.45, "band_gap_with_spin_orbit_eV": 1.33, "magnetic_order": "none"}, "run_times": {"this_property": ["HSE06 single point with band energies, 2 runs (8 atoms): 11 s (12 k-points, bands at 1 k-point) and 44 s (54 k-points, bands at 10 k-points) on 16 vCPUs (Intel Xeon).", "HSE06+SOC single point with band energies (8 atoms, 12 k-points, bands at 1 k-point): 72 s on 16 vCPUs (Intel Xeon).", "Together these used 34 vCPU-minutes."]}}